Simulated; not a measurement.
{"formula": "YbPO4", "space_group": "I4_1/amd", "property": "a calculation that gave no result", "of": {"calculation": "the dielectric response"}, "method": {"name": "the dielectric response, for the crystal as relaxed in r²SCAN", "program": "dft"}, "notes": ["Perturbation theory here doesn't take r²SCAN with spin. So this calculation moves atoms for the vibrations and the Born charges, and takes the electronic permittivity from HSE06, or failing that from PBEsol. It also repeats the whole in PBEsol, for comparison.", "The remaining notes are on the crystal's structure and ground state.", "r²SCAN binds trivalent Yb too weakly, by about 0.6 eV for each Yb atom beyond its usual error, and divalent YbCl₂ by 0.4, in our tests against measurement. It also puts Yb's filled 4f levels too high, which narrows the gap of a compound of divalent Yb or closes it.", "Beside the open 4f shell of trivalent Ce, Eu or Yb, the gap in r²SCAN usually opens at the 4f levels, and was 4 to 8 times too narrow in our tests on five oxides.", "r²SCAN can choose the wrong magnetic order, or give one to a crystal that really has none."], "caution": "The crystal's structure or ground state is in some doubt; see the notes after the results.", "structure": {"origin_choice": 2, "cell": {"a": 6.826, "c": 5.966}, "sites": [["Yb", "4a", 0, 0.75, 0.125], ["P", "4b", 0, 0.25, 0.375], ["O", "16h", 0, 0.0741, 0.2134]], "relaxed_in": "r²SCAN", "starting_structure": "a measured one from the Crystallography Open Database"}, "ground_state": {"method": "r²SCAN", "program": "dft", "energy_above_hull_meV_per_atom": 0, "magnetic_order": "ferromagnetic", "kind_of_order_is_decided_in_this_method": false}, "notes_on_the_results": {"notes": ["The electrons, or their response, did not reach self-consistency.", "The remaining notes are on the crystal's structure and ground state.", "The magnetic order is undecided, since the lowest states are too close to rank with confidence.", "The gap depends on the order: in r²SCAN and on the same k-points, another state, with opposed spins and no net moment, has a gap that is 0.07 eV wider.", "The bands are those of the cell of 48 atoms that gives the energy. It is made of copies or near copies of a smaller one, of 12 atoms, but a fresh run in that ended 3.5 meV per atom higher, with a gap of 0.78 eV on its own k-mesh. Such a difference can come from another state of the electrons, from a slight distortion that is lost, or from the k-mesh.", "A further start on the same structure and k-points, with the DFT code's light search for a lower state, ended at the same energy. That search tries few states, and is no full test of this one's stability, so there may be a lower one, with other bands.", "No gap with spin–orbit coupling is given, since the r²SCAN runs with it weren't set up from these bands."]}, "run_times": {"this_calculation": ["r²SCAN finite-difference Γ-point phonons with their ground state, with its SCF unconverged, 2 runs (12 atoms, 256 k-points, spin-polarised): 3.3 to 4.0 min each on 16 vCPUs."]}}